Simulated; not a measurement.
{"formula": "YCoRuB2", "space_group": "I-4m2", "property": "relaxed structure and formation energy", "method": {"name": "r²SCAN", "program": "dft", "known_error": "On alloys and other crystals with few anions or none in our tests, it missed measured formation enthalpies by 0.05 eV per atom and volumes by 1.5% on average. Its competing phases and elements may have used any of our builds. Put on one zero, their energies agreed within 0.13 meV per atom in nine of ten, but about one magnetic run in fifty ended in another state."}, "notes": ["A learned potential took the relaxation's first steps, and DFT finished it. No distortion of lower symmetry was looked for, except any that an order of spins or orbitals brings, so the crystal may be unstable against one.", "The hull is built from a list of measured and predicted phases of these elements, in the same method. Most of those were relaxed by a learned potential and then loosely by DFT, which in a few left the potential's cell as it was.", "In our tests the cohesive energies of 22 transition metals missed by 0.4 eV per atom on average, and a compound carries its elements' errors in proportion.", "The states at the Fermi level are averaged over about 0.1 eV.", "Our list of phases has no other structure of this formula, so none was compared.", "r²SCAN puts the magnetic metals Cr, Fe and Co too low in energy beside many of their compounds, so one that has been made can seem unstable, most of all where that element is among its competing phases. In our tests, the formation energies of CoSb, Co₂P, Zr₂Co, HfCo₂, FeGe, FeSi and Cr₃Si lay about 0.1 to 0.2 eV per atom above measured ones, but those of Pt's alloys with Cr or Fe (CrPt₃, FePt, FePt₃ and Fe₃Pt) lay about as far below."], "structure": {"cell": {"a": 3.737, "c": 9.411}, "sites": [["Y", "2a", 0, 0, 0], ["Co", "2c", 0, 0.5, 0.25], ["Ru", "2d", 0, 0.5, 0.75], ["B", "4e", 0, 0, 0.3395]], "relaxed_in": "r²SCAN", "before_relaxation": {"source": "a calculated one from the Alexandria database", "space_group": "I-4m2", "cell": {"a": 3.76, "c": 9.436}, "sites": [["Y", "2a", 0, 0, 0], ["Co", "2c", 0, 0.5, 0.25], ["Ru", "2d", 0, 0.5, 0.75], ["B", "4e", 0, 0, 0.3406]]}}, "values": {"formation_energy_eV_per_atom": -0.535, "energy_above_hull_meV_per_atom": 36, "cohesive_energy_eV_per_atom": 6.04, "band_gap_eV": 0.0, "states_at_fermi_level_per_eV_per_atom": 0.2, "unenhanced_sommerfeld_coefficient_mJ_per_K2_per_mol_of_atoms": 0.47, "density_g_per_cm3": 6.84, "volume_Å3_per_atom": 13.14, "magnetic_order": "none", "dimensions_of_bonding": 3, "is_polar": false, "nearest_neighbours_Å": {"Co–B": 2.05, "Ru–B": 2.05, "Y–Co": 3.0}, "neighbours": {"Y": "4 Co at 3.00 Å, 4 Ru at 3.00 Å and 10 B (8 at 3.04 and 2 at 3.20 Å)", "Co": "4 B at 2.05 Å, 4 Ru at 2.64 Å and 4 Y at 3.00 Å", "Ru": "4 B at 2.05 Å, 4 Co at 2.64 Å and 4 Y at 3.00 Å", "B": "2 Co at 2.05 Å, 2 Ru at 2.05 Å and 5 Y (4 at 3.04 and 1 at 3.20 Å)"}, "shortest_distances_of_other_pairs_Å": {"Y–Y": 3.74, "Co–Co": 3.74, "Ru–Ru": 3.74}, "lowest_mixture_of_other_formulas": [{"formula": "YCo2B2", "space_group": "I4/mmm", "share_of_atoms": 0.5, "formation_energy_eV_per_atom": -0.526, "structure_is_from": "the Materials Project"}, {"formula": "YRu2B2", "space_group": "Fddd", "share_of_atoms": 0.5, "formation_energy_eV_per_atom": -0.617, "structure_is_by_analogy": true}], "energy_above_that_mixture_meV_per_atom": 36}, "notes_on_the_results": {"notes": ["The formation energy is relative to hcp Y (ferromagnetic in r²SCAN, unlike the real metal; the moments lower that metal by about 40 meV per Y atom), ferromagnetic fcc Co (lower in r²SCAN than its usual form), hcp Ru and α-rhombohedral B.", "No lower state came from starting with parallel or opposed spins.", "Its electrons could fill whole bands, but these overlap the next by at least 1.06 eV."]}, "run_times": {"relaxation_and_ground_state": ["The learned potential PET-OMat, first guess at the structure, which DFT may not use (5 atoms): 10 s on 4 vCPUs (AMD EPYC).", "r²SCAN single point, 9 runs: from 6 s (5 atoms, 576 k-points, light settings) to 20 s (10 atoms, 256 k-points, spin-polarised, light settings) on 4 vCPUs (AMD EPYC), summing to 97 s.", "r²SCAN single point (10 atoms, 288 k-points, spin-polarised, light settings): 13 s on 16 vCPUs (AMD EPYC).", "r²SCAN relaxation (5 atoms, 576 k-points, 6 steps): 12 s on 4 vCPUs (AMD EPYC).", "r²SCAN single point with band energies (5 atoms, 864 k-points, bands at 284 k-points): 13 s on 4 vCPUs (AMD EPYC).", "Together these used 12 vCPU-minutes."]}}